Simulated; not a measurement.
{"material": "amorphous Hf₀.₉Mg₀.₁O₁.₉ on 4H-SiC", "family": "amorphous insulators on GaN and silicon carbide", "design": {"channel": "4H-SiC", "host": "Hf", "guest": "Mg", "share": 0.1, "nitrogen": 0}, "what": "one cell of amorphous Hf₀.₉Mg₀.₁O₁.₉", "formula": "Hf32Mg4O68", "method": "Quenched from the melt with the learned potential PET-MAD, which also gave the vibrations, and relaxed with its cell in r²SCAN (our DFT code). The gap with vibrations is from one snapshot, so its difference from the gap at rest is noisy. A gap is at Γ. It passes over one filled level for every 20 anions, and up to as many empty ones that are spread over fewer than ten atoms. The optical permittivity is from r²SCAN in VASP.", "check_against_measurements": {"summary": "Barriers for holes were compared with 18 photoemission values from three groups, mostly of simple oxides on GaN. A change of insulator within one group's values was 0.63 eV off, against 1.03 eV for predicting no change, but among the metal oxides alone it was hardly better than predicting no change. Barriers for electrons failed the same check (1.6 eV off, no better than no change), and oxynitrides, the interface's own dipole and the other properties are unchecked.", "properties": {"barrier for holes": {"bar": "missed, with an error in a change of 0.63 eV, where 0.5 was allowed and predicting no change gives 1.03", "least_change_taken_as_resolved": "0.65 eV"}}, "failed": {"barrier for electrons": "an error in a change of 1.63 eV, against a bar of 0.50 and 1.60 for predicting no change"}}, "known_limit": "Against 12 measured cases on GaN and SiC, ten of this method's conduction edges were within about 0.8 eV, as often high as low. MgO's was about 3 eV too low, and that of an oxide of Al and Ti 1.5 eV too high. So a change in the barrier for electrons between insulators was no better than predicting none.", "caveats": ["By our own rule, a cell is partly crystallised if its cations' strongest Bragg peak is over half a perfect crystal's. Glassy ones have 0.15 to 0.4 of it, and some lie between.", "The hybrid's gaps of these glasses can miss those of real films by about 2 eV either way. Silica's is 9.9 eV against a measured 8.9 (Afanas'ev and Stesmans, 2000), and MgO's barriers on GaN are 2.3 eV for holes and 0.1 for electrons, against a measured 1.2 and 2.8 (Supardan and colleagues, 2019)."], "quench_ps": 14.1, "partly_crystallised": false, "density_g_cm3": 8.586, "optical_permittivity_zz": 4.059, "gap_ev": {"r2scan": 4.599, "hse06": 5.669, "dielectric_dependent_pbe0": 6.385, "dielectric_dependent_pbe0_with_vibrations": 5.929}, "cations": {"Hf": {"anions_around": 6.438, "median_bond_angstrom": 2.102}, "Mg": {"anions_around": 5.0, "median_bond_angstrom": 2.081}}, "largest_force_left_ev_angstrom": 0.033, "structure_from_learned_potential": {"lattice_angstrom": [[11.014, 0.0, 0.0], [0.0, 11.014, 0.0], [0.0, 0.0, 11.014]], "sites_fractional": [["O", 0.6614, 0.2386, 0.3074], ["Hf", 0.2074, 0.3035, 0.7626], ["Hf", 0.0605, 0.4507, 0.5253], ["O", 0.0409, 0.1453, 0.9169], ["Hf", 0.5415, 0.7588, 0.2614], ["O", 0.0969, 0.3755, 0.8886], ["O", 0.0333, 0.6397, 0.5739], ["Hf", 0.4885, 0.4166, 0.5705], ["O", 0.5689, 0.801, 0.4424], ["O", 0.3867, 0.6537, 0.2119], ["Hf", 0.8523, 0.9792, 0.2575], ["O", 0.6004, 0.0541, 0.9183], ["O", 0.498, 0.0665, 0.6997], ["O", 0.5432, 0.8534, 0.1057], ["Mg", 0.6054, 0.4376, 0.2828], ["Hf", 0.7494, 0.8638, 0.0335], ["O", 0.8008, 0.2621, 0.0916], ["O", 0.894, 0.4568, 0.6013], ["Hf", 0.2459, 0.8948, 0.4099], ["O", 0.1059, 0.8542, 0.5452], ["O", 0.2495, 0.8284, 0.0549], ["Hf", 0.6389, 0.1767, 0.0642], ["O", 0.1912, 0.4689, 0.6658], ["O", 0.3669, 0.9211, 0.5512], ["O", 0.481, 0.581, 0.4776], ["O", 0.8053, 0.9532, 0.8687], ["O", 0.6371, 0.3178, 0.5965], ["O", 0.9274, 0.9055, 0.1063], ["O", 0.4516, 0.5664, 0.6963], ["O", 0.1481, 0.6495, 0.8773], ["Hf", 0.2847, 0.5699, 0.7845], ["Hf", 0.6378, 0.93, 0.7663], ["Hf", 0.2053, 0.2446, 0.1038], ["O", 0.2063, 0.0562, 0.0956], ["O", 0.092, 0.278, 0.5945], ["O", 0.3799, 0.9053, 0.2816], ["O", 0.4834, 0.1407, 0.4515], ["Hf", 0.7327, 0.8652, 0.4949], ["O", 0.5477, 0.2749, 0.9232], ["Hf", 0.841, 0.6317, 0.6446], ["O", 0.9584, 0.1188, 0.2987], ["O", 0.7061, 0.0112, 0.3765], ["O", 0.2834, 0.2411, 0.2601], ["O", 0.9625, 0.6188, 0.2949], ["O", 0.1721, 0.5121, 0.3771], ["Hf", 0.5801, 0.64, 0.8225], ["Hf", 0.192, 0.0313, 0.9109], ["O", 0.8432, 0.2214, 0.4671], ["Mg", 0.7789, 0.3768, 0.7178], ["Hf", 0.4468, 0.1372, 0.8533], ["Hf", 0.8063, 0.611, 0.1961], ["O", 0.2007, 0.0782, 0.4647], ["Hf", 0.4291, 0.7353, 0.5695], ["Hf", 0.0777, 0.4816, 0.2191], ["O", 0.2861, 0.2128, 0.9384], ["Hf", 0.8528, 0.2858, 0.2822], ["O", 0.5159, 0.7986, 0.7213], ["O", 0.2532, 0.1148, 0.7432], ["Hf", 0.972, 0.601, 0.9415], ["Mg", 0.3401, 0.5654, 0.3643], ["O", 0.3708, 0.9845, 0.9196], ["O", 0.7285, 0.0289, 0.1248], ["O", 0.8412, 0.2308, 0.8193], ["O", 0.9253, 0.4873, 0.0915], ["Hf", 0.0012, 0.7478, 0.4234], ["Hf", 0.0221, 0.1467, 0.4858], ["O", 0.7439, 0.7976, 0.2281], ["O", 0.0958, 0.6443, 0.1056], ["Hf", 0.1001, 0.7762, 0.7081], ["O", 0.3972, 0.6129, 0.9364], ["O", 0.1079, 0.8381, 0.3016], ["Hf", 0.4571, 0.2258, 0.2914], ["Hf", 0.6745, 0.1576, 0.4899], ["O", 0.0404, 0.3038, 0.1362], ["Hf", 0.4636, 0.4245, 0.9915], ["Hf", 0.2761, 0.6482, 0.07], ["Hf", 0.3878, 0.9507, 0.1074], ["O", 0.9017, 0.9008, 0.4181], ["O", 0.5222, 0.3442, 0.1474], ["O", 0.8386, 0.6947, 0.028], ["O", 0.9418, 0.7013, 0.7829], ["Hf", 0.9226, 0.0674, 0.7975], ["O", 0.3655, 0.2905, 0.6268], ["O", 0.6929, 0.5498, 0.7126], ["Hf", 0.9345, 0.321, 0.9622], ["O", 0.2981, 0.7246, 0.4405], ["O", 0.4775, 0.1122, 0.1394], ["O", 0.6212, 0.6024, 0.2211], ["O", 0.4631, 0.385, 0.3864], ["Hf", 0.3534, 0.0996, 0.579], ["O", 0.2482, 0.4519, 0.1091], ["O", 0.3471, 0.4029, 0.8424], ["O", 0.9653, 0.0592, 0.6262], ["O", 0.7806, 0.4505, 0.2857], ["O", 0.0028, 0.3641, 0.3632], ["O", 0.7083, 0.0189, 0.6125], ["O", 0.0774, 0.9236, 0.8186], ["Mg", 0.0846, 0.8327, 0.1303], ["O", 0.6495, 0.7872, 0.9008], ["O", 0.6057, 0.5145, 0.95], ["O", 0.877, 0.4664, 0.8641], ["O", 0.7455, 0.8011, 0.6675], ["O", 0.2738, 0.7272, 0.6894], ["O", 0.8206, 0.6967, 0.4749]]}, "structure_after_r2scan": {"lattice_angstrom": [[11.085, 0.272, -0.098], [0.272, 11.282, -0.03], [-0.098, -0.03, 10.673]], "sites_fractional": [["O", 0.6544, 0.2422, 0.2921], ["Hf", 0.2082, 0.3004, 0.7791], ["Hf", 0.0625, 0.4461, 0.5361], ["O", 0.0575, 0.1128, 0.9299], ["Hf", 0.4921, 0.7481, 0.2651], ["O", 0.0924, 0.3304, 0.9199], ["O", 0.0321, 0.6365, 0.5756], ["Hf", 0.4853, 0.3882, 0.5917], ["O", 0.5622, 0.7879, 0.442], ["O", 0.3752, 0.6345, 0.1913], ["Hf", 0.8724, 0.9726, 0.2599], ["O", 0.6031, 0.054, 0.9249], ["O", 0.494, 0.0468, 0.6934], ["O", 0.546, 0.8484, 0.1245], ["Mg", 0.6098, 0.4476, 0.2739], ["Hf", 0.7612, 0.8734, 0.0312], ["O", 0.788, 0.2713, 0.0881], ["O", 0.8919, 0.4614, 0.5936], ["Hf", 0.2303, 0.9008, 0.3984], ["O", 0.1227, 0.83, 0.5339], ["O", 0.2627, 0.8373, 0.0247], ["Hf", 0.6395, 0.1742, 0.0763], ["O", 0.1996, 0.4556, 0.6704], ["O", 0.3568, 0.9229, 0.544], ["O", 0.4063, 0.5659, 0.5699], ["O", 0.8048, 0.9561, 0.8575], ["O", 0.6444, 0.31, 0.6002], ["O", 0.9328, 0.922, 0.0863], ["O", 0.4948, 0.4753, 0.7616], ["O", 0.1592, 0.6288, 0.8557], ["Hf", 0.3173, 0.5602, 0.7561], ["Hf", 0.6397, 0.9232, 0.7582], ["Hf", 0.17, 0.2184, 0.074], ["O", 0.2131, 0.0438, 0.0925], ["O", 0.096, 0.2771, 0.6116], ["O", 0.3618, 0.9107, 0.2697], ["O", 0.4674, 0.1738, 0.4517], ["Hf", 0.7286, 0.8617, 0.4755], ["O", 0.5529, 0.2722, 0.9228], ["Hf", 0.842, 0.6355, 0.6429], ["O", 0.9629, 0.1161, 0.3014], ["O", 0.7097, 0.0123, 0.3636], ["O", 0.2651, 0.2689, 0.2261], ["O", 0.9779, 0.6125, 0.2925], ["O", 0.1719, 0.4995, 0.3932], ["Hf", 0.5922, 0.6414, 0.8424], ["Hf", 0.207, 0.0032, 0.8938], ["O", 0.8335, 0.2183, 0.4647], ["Mg", 0.7848, 0.3808, 0.7081], ["Hf", 0.4538, 0.14, 0.8461], ["Hf", 0.8076, 0.6223, 0.2069], ["O", 0.1948, 0.0782, 0.4555], ["Hf", 0.4232, 0.7521, 0.568], ["Hf", 0.0744, 0.4612, 0.2314], ["O", 0.2953, 0.2017, 0.9354], ["Hf", 0.8518, 0.2834, 0.2798], ["O", 0.5237, 0.782, 0.7185], ["O", 0.2457, 0.1046, 0.7346], ["Hf", 0.9745, 0.6176, 0.9471], ["Mg", 0.3318, 0.5553, 0.3737], ["O", 0.3891, 0.9856, 0.9104], ["O", 0.7371, 0.0321, 0.13], ["O", 0.8513, 0.2365, 0.8238], ["O", 0.9319, 0.4999, 0.0911], ["Hf", 0.9987, 0.7467, 0.4179], ["Hf", 0.0201, 0.1607, 0.4885], ["O", 0.7878, 0.8055, 0.2403], ["O", 0.0823, 0.7014, 0.0695], ["Hf", 0.1052, 0.7584, 0.7103], ["O", 0.4085, 0.622, 0.9202], ["O", 0.0863, 0.8563, 0.2912], ["Hf", 0.4347, 0.2584, 0.2788], ["Hf", 0.6703, 0.1527, 0.4755], ["O", 0.0143, 0.2975, 0.1466], ["Hf", 0.48, 0.4318, 0.9702], ["Hf", 0.2579, 0.6519, 0.0407], ["Hf", 0.4041, 0.962, 0.1], ["O", 0.9034, 0.9012, 0.4377], ["O", 0.5036, 0.3664, 0.1462], ["O", 0.8294, 0.6981, 0.0323], ["O", 0.94, 0.71, 0.785], ["Hf", 0.9275, 0.0689, 0.8066], ["O", 0.3836, 0.2667, 0.6777], ["O", 0.7004, 0.5627, 0.7163], ["Hf", 0.9161, 0.3422, 0.9698], ["O", 0.3289, 0.7316, 0.4018], ["O", 0.4761, 0.1219, 0.1514], ["O", 0.625, 0.6205, 0.2487], ["O", 0.4628, 0.4128, 0.3918], ["Hf", 0.3481, 0.0958, 0.5764], ["O", 0.1988, 0.4944, 0.1144], ["O", 0.312, 0.4184, 0.8819], ["O", 0.968, 0.0717, 0.6315], ["O", 0.789, 0.4502, 0.2824], ["O", 0.0092, 0.3407, 0.3835], ["O", 0.6967, 0.0137, 0.5982], ["O", 0.0827, 0.9103, 0.8061], ["Mg", 0.0994, 0.8683, 0.1098], ["O", 0.6547, 0.7951, 0.9027], ["O", 0.6255, 0.5253, 0.979], ["O", 0.8922, 0.477, 0.854], ["O", 0.7458, 0.8024, 0.6546], ["O", 0.2853, 0.7319, 0.6961], ["O", 0.8233, 0.6931, 0.4616]]}, "run_times": ["r²SCAN and HSE06 on the channel's crystal in our DFT code (8 atoms): 8 s on 16 vCPUs (Intel Xeon).", "melt, quench and vibrations of the glass with PET-MAD, 6 runs (104 atoms): 1,799 to 2,653 s each on 4 vCPUs (AMD EPYC).", "r²SCAN relaxation of the glass in our DFT code, 6 runs (104 atoms): 200 to 712 s each on 16 vCPUs (AMD EPYC).", "levels of the glass in our DFT code, once with HSE06 and twice with dielectric-dependent PBE0, 6 runs (104 atoms): 451 to 629 s each on 16 vCPUs (AMD EPYC).", "melt and quench of the insulator on the channel with PET-MAD, 10 runs (273 atoms): 1,265 to 5,792 s each on 16 vCPUs (AMD EPYC).", "r²SCAN relaxation of the stack in our DFT code, 10 runs (369 atoms): 185 to 713 s each on 16 vCPUs (AMD EPYC, Intel Xeon)."]}